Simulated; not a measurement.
{"formula": "LuCo2Ge2", "space_group": "I4/mmm", "property": "electron–phonon coupling and superconductivity", "method": {"name": "An attempt at harmonic phonons and their coupling to the electrons by linear response in r²SCAN, without spin–orbit coupling, and then at the isotropic Eliashberg equations, with an assumed μ* of 0.13, the conventional value (arXiv:cond-mat/9604124), which we take at the phonons' root mean square energy", "program": "dft", "known_error": "In our tests on 39 superconductors it gave 0.3 to 5.5 times the measured transition temperature, and typically 1.3 times, on 20 its λ was typically 1.5 times the value inferred from experiment, and a few metals that hardly superconduct, or don't, got transitions of up to 12 K."}, "caution": "Some of these results are doubtful; see the notes after them.", "structure": {"cell": {"a": 3.892, "c": 9.997}, "sites": [["Lu", "2a", 0, 0, 0], ["Co", "4d", 0, 0.5, 0.25], ["Ge", "4e", 0, 0, 0.3745]], "relaxed_in": "r²SCAN", "starting_structure": "a calculated one from the Materials Project"}, "values": {"electron_phonon_coupling_lambda": null, "superconducting_temperature_K": null}, "ground_state": {"method": "r²SCAN", "program": "dft", "energy_above_hull_meV_per_atom": 0, "magnetic_order": "antiferromagnetic"}, "notes_on_the_results": {"notes": ["No value is given. The ground state has moments, which a run in PBEsol didn't keep, and this calculation is of the crystal without them.", "The run's numbers follow all the same. They may be far off.", "The DFT code relaxed the crystal again in r²SCAN, where its volume is 0.8% smaller. Linear response gave its harmonic phonons and their coupling to the electrons, on a mesh that stands for a supercell 12 Å wide. The electrons' smearing of 0.4 eV, with which the phonons were calculated, can hide a weak charge-density wave. For the sums over the Fermi surface, the phonons and their coupling were interpolated onto a much denser mesh.", "Coupling: λ = 0.20, with 0.38 states per eV per atom at r²SCAN's Fermi level. The phonons that couple have a logarithmic mean of 16.3 meV and a root mean square of 20.7 meV, so λ⟨ω²⟩ = 87 meV². That product goes inversely as the mass of the atoms that move, so it weighs light atoms most, and compares the strength of scattering only between crystals of like masses. The highest phonon is 40.1 meV.", "Phonons under 15.8 meV give half of λ. By wavevector, the 45% of the zone that couples most strongly gives half. The three lowest of the 15 branches give 33%. By the atoms that move, Lu gives 0.06, Co gives 0.06 and Ge gives 0.07.", "Transition: the isotropic Eliashberg equations give none down to 0.1 K with an assumed repulsion of μ* = 0.13, or even 0.10.", "The coupling makes the electrons 1 + λ = 1.20 times as heavy, and with that their heat capacity over the temperature is γ = 5.38 mJ/(mol K²) per formula unit. The bands alone give a plasma energy of E = 4.0 eV and a Fermi speed of v = 0.49 × 10⁶ m/s, in the mean over directions. With no isotropic transition, no gap, penetration depth or coherence length is given.", "With an eighth of the points on the mesh for the Fermi surface, λ comes out 2% lower. The density of states on the mesh for the Fermi surface is 4% below the converged one, so λ is probably about as much too low. The figure that is given for the states at the Fermi level is the converged one, and not the mesh's. The phonons' own mesh wasn't refined. The phonons were calculated directly at none of the wavevectors that would double the primitive cell, so an instability there could be missed.", "The remaining notes are on the crystal's structure and ground state.", "DFT often gives a metal weak moments that the real one lacks, so this one's may not be real."]}, "run_times": {"this_property": ["r²SCAN single point, 2 runs (5 atoms): 6 s (128 k-points) and 9 s (1,125 k-points) on 4 vCPUs (AMD EPYC).", "r²SCAN relaxation (5 atoms, 512 k-points, 6 steps): 13 s on 4 vCPUs (AMD EPYC).", "r²SCAN DFPT electron–phonon coupling with its ground state, Boltzmann resistivity and Eliashberg equations (5 atoms, 9×9×9 k-mesh, 3×3×3 q-mesh, 22×22×22 fine k- and q-mesh): 16 min on 60 vCPUs (Intel Xeon).", "Together these used 16 vCPU-hours."]}}